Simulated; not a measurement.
{"series": "ZrO2 with n S on anion sites, in a cell of 32 formula units, stress-free", "what_changes": "the number n", "about": "These values are gathered from the members' own records, and the series may have further members that aren't given here. A pair of members is compared in the methods that have both. The methods disagree on it if two put it in opposite orders, each by more than any stated margin, and it's otherwise too close to tell if one is within that margin. Signs are counted likewise. A percentage is null where the mean size is within the margin. Agreement between methods doesn't show that they're right.", "quantities": [{"quantity": "the monoclinic (P2₁/c) phase's energy over the polar phase's, in meV per formula unit", "methods_and_checks": ["DFT, from structures that the learned potential PET-MAD proposed. Each semilocal functional has its own relaxations, and any other method is a single point on those of r²SCAN+rVV10. The nearest checks against measurements follow, for r²SCAN+rVV10. The tetragonal phase's energy over the monoclinic's at 0 K, against the heats of that change in hot HfO2 and ZrO2: 28% too high on 2 values (mark 30%); the change is 98% off. This missed our marks. Whether the dopants with which one lab found a high remanent polarisation (Y, La, Sr, Ba, Nd, Sm and Er) favour polar over monoclinic HfO2, at 6.25%, more than those with a low one (Al, Ga, In, Mg, Co and Ni): 42 of 42 pairs go the right way. This met our marks. The order within either group wasn't tested. Which way HfO2's phases move with more Y, Sr, Ba, Mg or Ce, against experiment: 5 of 6 go the right way. This met our marks. The wrong one is Mg's."], "members": [{"member": "n = 0 (Zr32O64)", "r²SCAN+rVV10": -34.2, "r²SCAN": -50.4, "PBEsol": -52.7, "LDA": -39.5, "HSE06": -62.7}, {"member": "n = 1 (Zr32O63S)", "r²SCAN+rVV10": -38.0, "r²SCAN": -51.2, "PBEsol": -53.6, "LDA": -42.8, "HSE06": -60.8}, {"member": "n = 2 (Zr32O62S2)", "r²SCAN+rVV10": -43.4, "r²SCAN": -55.4, "PBEsol": -57.8, "LDA": -48.3, "HSE06": -65.5}, {"member": "n = 4 (Zr32O60S4)", "r²SCAN+rVV10": -57.4, "r²SCAN": -67.8, "PBEsol": -68.1, "LDA": -60.5, "HSE06": -77.6}]}, {"quantity": "the tetragonal (P4₂/nmc) phase's energy over the polar phase's, in meV per formula unit", "methods_and_checks": ["DFT, from structures that the learned potential PET-MAD proposed. Each semilocal functional has its own relaxations, and any other method is a single point on those of r²SCAN+rVV10. The nearest checks against measurements follow, for r²SCAN+rVV10. The tetragonal phase's energy over the monoclinic's at 0 K, against the heats of that change in hot HfO2 and ZrO2: 28% too high on 2 values (mark 30%); the change is 98% off. This missed our marks. Whether the dopants with which one lab found a high remanent polarisation (Y, La, Sr, Ba, Nd, Sm and Er) favour polar over monoclinic HfO2, at 6.25%, more than those with a low one (Al, Ga, In, Mg, Co and Ni): 42 of 42 pairs go the right way. This met our marks. The order within either group wasn't tested. Which way HfO2's phases move with more Y, Sr, Ba, Mg or Ce, against experiment: 5 of 6 go the right way. This met our marks. The wrong one is Mg's."], "members": [{"member": "n = 0 (Zr32O64)", "r²SCAN+rVV10": 26.8, "r²SCAN": 30.4, "PBEsol": 26.0, "LDA": 10.1, "HSE06": 31.7, "RPA@r²SCAN": 24.3}, {"member": "n = 1 (Zr32O63S)", "note": "Its own record lists a doubt. Of the Hf and Zr that could have eight bonds in the tetragonal cell, fewer keep them in r²SCAN (56%) than in r²SCAN+rVV10 (81%). So that cell has distorted there, and part of the difference between the functionals is one of structure.", "r²SCAN+rVV10": 41.5, "PBEsol": 39.1, "LDA": 33.0, "HSE06": 39.1}, {"member": "n = 2 (Zr32O62S2)", "note": "Its own record lists a doubt. The cell that is listed as tetragonal is so only on average. It has distorted with the cell's own period, and only 62% of the Hf and Zr that could have eight bonds keep them. An undistorted tetragonal phase would lie higher.", "r²SCAN+rVV10": 38.6, "r²SCAN": 34.1, "PBEsol": 35.1, "LDA": 31.9, "HSE06": 33.1}, {"member": "n = 4 (Zr32O60S4)", "note": "Its own record lists a doubt. The cell that is listed as tetragonal is so only on average. It has distorted with the cell's own period, and only 34% of the Hf and Zr that could have eight bonds keep them. An undistorted tetragonal phase would lie higher.", "r²SCAN+rVV10": 41.7, "r²SCAN": 31.6, "PBEsol": 36.6, "LDA": 40.9, "HSE06": 26.8}]}, {"quantity": "the polar phase's gap, in eV", "methods_and_checks": ["DFT, from structures that the learned potential PET-MAD proposed. Each semilocal functional has its own relaxations, and any other method is a single point on those of r²SCAN+rVV10. The gap counts a defect's level. The nearest checks against measurements follow. The HSE06 gap, against a film of Hf0.5Zr0.5O2: 6% too high on 1 value (mark 10%). This met our marks."], "members": [{"member": "n = 0 (Zr32O64)", "r²SCAN+rVV10": 4.4, "r²SCAN": 4.4, "PBEsol": 3.87, "LDA": 3.9, "HSE06": 5.52, "G₀W₀@r²SCAN": 5.76}, {"member": "n = 1 (Zr32O63S)", "r²SCAN+rVV10": 3.57, "r²SCAN": 3.57, "PBEsol": 3.09, "LDA": 3.06, "HSE06": 4.49}, {"member": "n = 2 (Zr32O62S2)", "r²SCAN+rVV10": 2.86, "r²SCAN": 2.86, "PBEsol": 2.41, "LDA": 2.37, "HSE06": 3.7}, {"member": "n = 4 (Zr32O60S4)", "r²SCAN+rVV10": 2.71, "r²SCAN": 2.7, "PBEsol": 2.26, "LDA": 2.2, "HSE06": 3.53}], "agreement": {"margin": 0.03, "all methods": {"on_each_member's_sign": {"agree": 4, "disagree": 0}, "on_each_pair's_order": {"agree": 6, "disagree": 0}}, "r²SCAN against r²SCAN+rVV10": {"on_each_member's_sign": {"agree": 4, "disagree": 0}, "on_each_pair's_order": {"agree": 6, "disagree": 0}, "mean_difference": -0.0025, "mean_absolute_difference_as_percent_of_the_mean_size": 0.1, "mean_absolute_difference_in_changes_between_members_as_percent_of_their_mean_size": 0.5}, "PBEsol against r²SCAN+rVV10": {"on_each_member's_sign": {"agree": 4, "disagree": 0}, "on_each_pair's_order": {"agree": 6, "disagree": 0}, "mean_difference": -0.478, "mean_absolute_difference_as_percent_of_the_mean_size": 14.1, "mean_absolute_difference_in_changes_between_members_as_percent_of_their_mean_size": 4.7}, "LDA against r²SCAN+rVV10": {"on_each_member's_sign": {"agree": 4, "disagree": 0}, "on_each_pair's_order": {"agree": 6, "disagree": 0}, "mean_difference": -0.502, "mean_absolute_difference_as_percent_of_the_mean_size": 14.8, "mean_absolute_difference_in_changes_between_members_as_percent_of_their_mean_size": 1.2}, "HSE06 against r²SCAN+rVV10": {"on_each_member's_sign": {"agree": 4, "disagree": 0}, "on_each_pair's_order": {"agree": 6, "disagree": 0}, "mean_difference": 0.925, "mean_absolute_difference_as_percent_of_the_mean_size": 27.3, "mean_absolute_difference_in_changes_between_members_as_percent_of_their_mean_size": 17.0}}}, {"quantity": "the barrier to uniform reversal by the tetragonal structure, in meV per formula unit", "methods_and_checks": ["DFT, from structures that the learned potential PET-MAD proposed. Each semilocal functional has its own relaxations, and any other method is a single point on those of r²SCAN+rVV10. A barrier is its top over the starting state, so it leaves out the larger climb from any lower structure on the way. Barriers have no measured values. The nearest checks against measurements follow, for r²SCAN+rVV10. The steepest slope of a uniform reversal's energy against its polarisation, on the route where it's least, against the coercive fields along c of (111) HfO2 films with Ce, Y or Zr: 7.7 times as large on 5 values (mark 50%). This missed our marks. Films switch by nuclei and moving walls."], "members": [{"member": "n = 0 (Zr32O64)", "r²SCAN+rVV10": 42.2, "r²SCAN": 40.8, "PBEsol": 41.5, "LDA": 39.0, "HSE06": 41.1, "RPA@r²SCAN": 45.6}, {"member": "n = 1 (Zr32O63S)", "note": "Its own record lists a doubt. The free path reaches the same state as the route by the tetragonal structure over a lower top whose rows are also in step, so that band's barrier may be only an upper bound. The rest of the free path needn't be uniform, though.", "r²SCAN": 50.0, "PBEsol": 49.3, "LDA": 46.9, "HSE06": 50.7}, {"member": "n = 2 (Zr32O62S2)", "r²SCAN+rVV10": 80.3, "r²SCAN": 70.8, "PBEsol": 77.2, "LDA": 84.7, "HSE06": 68.8}, {"member": "n = 4 (Zr32O60S4)", "note": "Its own record lists a doubt. A force of 0.08 eV/Å is left in the top of the route by the tetragonal structure. In r²SCAN+rVV10 the band by the tetragonal structure turns sharply at its highest image, which thus wasn't climbing when the band ended. So that barrier is only that image's height, and may be no saddle's.", "r²SCAN+rVV10": 101.0, "r²SCAN": 84.0, "PBEsol": 92.7, "LDA": 107.8, "HSE06": 78.2}]}, {"quantity": "the barrier to uniform reversal across the cation planes, in meV per formula unit", "methods_and_checks": ["DFT, from structures that the learned potential PET-MAD proposed. Each semilocal functional has its own relaxations, and any other method is a single point on those of r²SCAN+rVV10. A barrier is its top over the starting state, so it leaves out the larger climb from any lower structure on the way. Barriers have no measured values. The nearest checks against measurements follow, for r²SCAN+rVV10. The steepest slope of a uniform reversal's energy against its polarisation, on the route where it's least, against the coercive fields along c of (111) HfO2 films with Ce, Y or Zr: 7.7 times as large on 5 values (mark 50%). This missed our marks. Films switch by nuclei and moving walls."], "members": [{"member": "n = 0 (Zr32O64)", "r²SCAN+rVV10": 129.1, "r²SCAN": 142.4, "PBEsol": 134.8, "LDA": 130.7, "HSE06": 163.8, "RPA@r²SCAN": 144.0}, {"member": "n = 1 (Zr32O63S)", "r²SCAN+rVV10": 112.7, "r²SCAN": 124.1, "PBEsol": 117.9, "LDA": 115.2, "HSE06": 143.1}, {"member": "n = 2 (Zr32O62S2)", "r²SCAN+rVV10": 87.8, "r²SCAN": 96.7, "PBEsol": 92.7, "LDA": 91.4, "HSE06": 112.2}, {"member": "n = 4 (Zr32O60S4)", "r²SCAN+rVV10": 65.6, "r²SCAN": 72.1, "PBEsol": 67.8, "LDA": 67.2, "HSE06": 83.5}], "agreement": {"margin": 2.0, "all methods": {"on_each_member's_sign": {"agree": 4, "disagree": 0}, "on_each_pair's_order": {"agree": 6, "disagree": 0}}, "r²SCAN against r²SCAN+rVV10": {"on_each_member's_sign": {"agree": 4, "disagree": 0}, "on_each_pair's_order": {"agree": 6, "disagree": 0}, "mean_difference": 10.0, "mean_absolute_difference_as_percent_of_the_mean_size": 10.1, "mean_absolute_difference_in_changes_between_members_as_percent_of_their_mean_size": 10.6}, "PBEsol against r²SCAN+rVV10": {"on_each_member's_sign": {"agree": 4, "disagree": 0}, "on_each_pair's_order": {"agree": 6, "disagree": 0}, "mean_difference": 4.5, "mean_absolute_difference_as_percent_of_the_mean_size": 4.6, "mean_absolute_difference_in_changes_between_members_as_percent_of_their_mean_size": 5.0}, "LDA against r²SCAN+rVV10": {"on_each_member's_sign": {"agree": 4, "disagree": 0}, "on_each_pair's_order": {"agree": 6, "disagree": 0}, "mean_difference": 2.33, "mean_absolute_difference_as_percent_of_the_mean_size": 2.4, "mean_absolute_difference_in_changes_between_members_as_percent_of_their_mean_size": 3.2}, "HSE06 against r²SCAN+rVV10": {"on_each_member's_sign": {"agree": 4, "disagree": 0}, "on_each_pair's_order": {"agree": 6, "disagree": 0}, "mean_difference": 26.9, "mean_absolute_difference_as_percent_of_the_mean_size": 27.2, "mean_absolute_difference_in_changes_between_members_as_percent_of_their_mean_size": 26.2}}}, {"quantity": "the barrier on the lowest free path found, in meV per formula unit", "methods_and_checks": ["DFT, from structures that the learned potential PET-MAD proposed. Each semilocal functional has its own relaxations, and any other method is a single point on those of r²SCAN+rVV10. A barrier is its top over the starting state, so it leaves out the larger climb from any lower structure on the way. On a free path the rows of atoms needn't reverse in step, so its barrier depends on the cell's size. The main method is r²SCAN+rVV10. The other methods have only the saddle that is highest in the main one. Barriers have no measured values. The nearest checks against measurements follow, for r²SCAN+rVV10. The steepest slope of a uniform reversal's energy against its polarisation, on the route where it's least, against the coercive fields along c of (111) HfO2 films with Ce, Y or Zr: 7.7 times as large on 5 values (mark 50%). This missed our marks. Films switch by nuclei and moving walls."], "members": [{"member": "n = 0 (Zr32O64)", "note": "Its rows are in step at its top.", "r²SCAN+rVV10": 42.2, "r²SCAN": 40.8, "PBEsol": 41.6, "LDA": 38.3, "HSE06": 40.9}, {"member": "n = 1 (Zr32O63S)", "note": "Its rows are in step at its top.", "r²SCAN+rVV10": 43.6, "r²SCAN": 41.1, "PBEsol": 41.8, "LDA": 34.8, "HSE06": 42.1}, {"member": "n = 2 (Zr32O62S2)", "r²SCAN+rVV10": 32.0, "r²SCAN": 31.9, "PBEsol": 28.3, "LDA": 31.6, "HSE06": 34.9}, {"member": "n = 4 (Zr32O60S4)", "r²SCAN+rVV10": 24.8, "r²SCAN": 24.0, "PBEsol": 22.4, "LDA": 25.2, "HSE06": 25.8}], "agreement": {"margin": 2.0, "all methods": {"on_each_member's_sign": {"agree": 4, "disagree": 0}, "on_each_pair's_order": {"agree": 5, "disagree": 0, "too_close_to_tell": 1}}, "r²SCAN against r²SCAN+rVV10": {"on_each_member's_sign": {"agree": 4, "disagree": 0}, "on_each_pair's_order": {"agree": 5, "disagree": 0, "too_close_to_tell": 1}, "mean_difference": -1.2, "mean_absolute_difference_as_percent_of_the_mean_size": 3.4, "mean_absolute_difference_in_changes_between_members_as_percent_of_their_mean_size": 11.7}, "PBEsol against r²SCAN+rVV10": {"on_each_member's_sign": {"agree": 4, "disagree": 0}, "on_each_pair's_order": {"agree": 5, "disagree": 0, "too_close_to_tell": 1}, "mean_difference": -2.13, "mean_absolute_difference_as_percent_of_the_mean_size": 6.0, "mean_absolute_difference_in_changes_between_members_as_percent_of_their_mean_size": 14.9}, "LDA against r²SCAN+rVV10": {"on_each_member's_sign": {"agree": 4, "disagree": 0}, "on_each_pair's_order": {"agree": 5, "disagree": 0, "too_close_to_tell": 1}, "mean_difference": -3.18, "mean_absolute_difference_as_percent_of_the_mean_size": 9.5, "mean_absolute_difference_in_changes_between_members_as_percent_of_their_mean_size": 46.7}, "HSE06 against r²SCAN+rVV10": {"on_each_member's_sign": {"agree": 4, "disagree": 0}, "on_each_pair's_order": {"agree": 5, "disagree": 0, "too_close_to_tell": 1}, "mean_difference": 0.275, "mean_absolute_difference_as_percent_of_the_mean_size": 4.7, "mean_absolute_difference_in_changes_between_members_as_percent_of_their_mean_size": 23.3}}}, {"quantity": "the polarisation that reverses by the tetragonal structure, in μC/cm²", "methods_and_checks": ["DFT, from structures that the learned potential PET-MAD proposed. Each semilocal functional has its own relaxations, and any other method is a single point on those of r²SCAN+rVV10. The nearest checks against measurements follow, for r²SCAN+rVV10. The polarisation by the tetragonal route, against spontaneous ones inferred from Y-doped HfO2 films: 12% off on 3 values (mark 20%). This met our marks. That polarisation, against √3 times the remanent one of (111) HfO2 films with Ce, Y or Zr: 2.1 times as large on 5 values (mark 20%); the changes are 46% off; 2 of 2 go the right way. This missed our marks. A remanent value counts only the part of a film that is polar and switches."], "members": [{"member": "n = 0 (Zr32O64)", "r²SCAN+rVV10": 53.7, "r²SCAN": 51.7, "PBEsol": 54.5, "LDA": 56.4}, {"member": "n = 1 (Zr32O63S)", "r²SCAN+rVV10": 56.1, "r²SCAN": 54.0, "PBEsol": 56.9, "LDA": 58.9}, {"member": "n = 2 (Zr32O62S2)", "r²SCAN+rVV10": 60.4, "r²SCAN": 58.2, "PBEsol": 60.8, "LDA": 62.7}, {"member": "n = 4 (Zr32O60S4)", "r²SCAN+rVV10": 65.4, "r²SCAN": 63.2, "PBEsol": 65.5, "LDA": 67.5}], "agreement": {"margin": 0.3, "all methods": {"on_each_member's_sign": {"agree": 4, "disagree": 0}, "on_each_pair's_order": {"agree": 6, "disagree": 0}}, "r²SCAN against r²SCAN+rVV10": {"on_each_member's_sign": {"agree": 4, "disagree": 0}, "on_each_pair's_order": {"agree": 6, "disagree": 0}, "mean_difference": -2.12, "mean_absolute_difference_as_percent_of_the_mean_size": 3.6, "mean_absolute_difference_in_changes_between_members_as_percent_of_their_mean_size": 1.8}, "PBEsol against r²SCAN+rVV10": {"on_each_member's_sign": {"agree": 4, "disagree": 0}, "on_each_pair's_order": {"agree": 6, "disagree": 0}, "mean_difference": 0.525, "mean_absolute_difference_as_percent_of_the_mean_size": 0.9, "mean_absolute_difference_in_changes_between_members_as_percent_of_their_mean_size": 6.3}, "LDA against r²SCAN+rVV10": {"on_each_member's_sign": {"agree": 4, "disagree": 0}, "on_each_pair's_order": {"agree": 6, "disagree": 0}, "mean_difference": 2.47, "mean_absolute_difference_as_percent_of_the_mean_size": 4.2, "mean_absolute_difference_in_changes_between_members_as_percent_of_their_mean_size": 6.3}}}, {"quantity": "the polarisation that reverses across the cation planes, in μC/cm²", "methods_and_checks": ["DFT, from structures that the learned potential PET-MAD proposed. Each semilocal functional has its own relaxations, and any other method is a single point on those of r²SCAN+rVV10. The nearest checks against measurements follow, for r²SCAN+rVV10. The polarisation by the tetragonal route, against spontaneous ones inferred from Y-doped HfO2 films: 12% off on 3 values (mark 20%). This met our marks. That polarisation, against √3 times the remanent one of (111) HfO2 films with Ce, Y or Zr: 2.1 times as large on 5 values (mark 20%); the changes are 46% off; 2 of 2 go the right way. This missed our marks. A remanent value counts only the part of a film that is polar and switches."], "members": [{"member": "n = 0 (Zr32O64)", "r²SCAN+rVV10": 66.5, "r²SCAN": 67.8, "PBEsol": 66.2, "LDA": 66.1}, {"member": "n = 1 (Zr32O63S)", "r²SCAN+rVV10": 63.2, "r²SCAN": 64.7, "PBEsol": 63.0, "LDA": 62.8}, {"member": "n = 2 (Zr32O62S2)", "r²SCAN+rVV10": 58.3, "r²SCAN": 59.8, "PBEsol": 58.4, "LDA": 58.3}, {"member": "n = 4 (Zr32O60S4)", "r²SCAN+rVV10": 51.5, "r²SCAN": 53.2, "PBEsol": 52.1, "LDA": 51.9}], "agreement": {"margin": 0.3, "all methods": {"on_each_member's_sign": {"agree": 4, "disagree": 0}, "on_each_pair's_order": {"agree": 6, "disagree": 0}}, "r²SCAN against r²SCAN+rVV10": {"on_each_member's_sign": {"agree": 4, "disagree": 0}, "on_each_pair's_order": {"agree": 6, "disagree": 0}, "mean_difference": 1.5, "mean_absolute_difference_as_percent_of_the_mean_size": 2.5, "mean_absolute_difference_in_changes_between_members_as_percent_of_their_mean_size": 2.4}, "PBEsol against r²SCAN+rVV10": {"on_each_member's_sign": {"agree": 4, "disagree": 0}, "on_each_pair's_order": {"agree": 6, "disagree": 0}, "mean_difference": 0.05, "mean_absolute_difference_as_percent_of_the_mean_size": 0.5, "mean_absolute_difference_in_changes_between_members_as_percent_of_their_mean_size": 6.0}, "LDA against r²SCAN+rVV10": {"on_each_member's_sign": {"agree": 4, "disagree": 0}, "on_each_pair's_order": {"agree": 6, "disagree": 0}, "mean_difference": -0.1, "mean_absolute_difference_as_percent_of_the_mean_size": 0.5, "mean_absolute_difference_in_changes_between_members_as_percent_of_their_mean_size": 5.6}}}]}